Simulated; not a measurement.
{"material": "ZrO2 with La on 12.5% of the cation sites and compensating vacancies on 3.12% of the O sites, stress-free", "series": ["Fluorite oxides with 4 La on cation sites and 2 anion vacancies, in a cell of 32 formula units, stress-free: the host changes", "ZrO2 with 4 X on cation sites and 2 anion vacancies, in a cell of 32 formula units, stress-free: the element X changes", "ZrO2 with 2n La on cation sites and n anion vacancies, in a cell of 32 formula units, stress-free: the number n changes", "ZrO2 with 4 La on cation sites and 2 anion vacancies, in a cell of 32 formula units, stress-free: the dopants' arrangement changes"], "method": "Plane-wave PAW DFT in our DFT code, with static nuclei, in a neutral periodic cell of 32 formula units, Zr28La4O62. Structures were searched with the learned potential PET-MAD, which also proposed the steps, and relaxed on r²SCAN+rVV10's forces at the k-point (¼, ¼, ¼). Values in r²SCAN, PBEsol and LDA are each relaxed again in that functional, on its own lattice, and HSE06's are single points on the r²SCAN+rVV10 structures. Energies, gaps and charges are taken on four k-points that include Γ, after a search for lower electronic states, which also tries spin in the main method, and in the others if the gap is narrow. A gap is between the last filled and the first empty level there, a defect's included. The smooth cutoff is centred at 570 eV, or 510 eV in HSE06. The cell's edges are free and its angles held, but for the monoclinic phase's own. The polar phase's long axis is a, its polar and spacer layers alternate along b, and its polar axis is c. Space groups are those of the pure oxides. Each phase was tested for a plateau by relaxing its atoms further, towards 0.001 eV/Å, and then its cell if they moved, and any fall of over 0.5 meV per formula unit was kept. The cations are in one fixed quasi-random arrangement. Coordinations are Hoppe's effective ones, with their weighted bond lengths. PET-MAD tried each compensating vacancy or guest anion on each site in turn, separately in each stress-free phase. With several such vacancies that reaches only a few of their arrangements, so a phase's lowest one may lie several to tens of meV per formula unit under the one that is given. The search for the tetragonal phase leans against forms in which Hf and Zr lose their eighth bond, and of two searches for a sevenfold phase, one that keeps it whole is preferred to one that half collapses. Two cells' levels are lined up by the mean electrostatic potential at their O atoms. There is no vibrational, surface or interface energy.", "known_errors": ["The checks against measurements give mean differences, for r²SCAN+rVV10 unless another method is named. Our marks were set beforehand. A value's is in brackets, and changes between compositions or stresses have to be within 50% of their size, with 80% going the right way.", "The polar phase's lattice constants, against measured ones of HfO2 with Ce, Y or Zr and of ZrO2: 0.6% off on 16 values (mark 1%). This met our marks.", "The HSE06 gap, against a film of Hf0.5Zr0.5O2: 6% too high on 1 value (mark 10%). This met our marks.", "The tetragonal phase's energy over the monoclinic's at 0 K, against the heats of that change in hot HfO2 and ZrO2: 28% too high on 2 values (mark 30%); the change is 98% off. This missed our marks.", "Whether the dopants with which one lab found a high remanent polarisation (Y, La, Sr, Ba, Nd, Sm and Er) favour polar over monoclinic HfO2, at 6.25%, more than those with a low one (Al, Ga, In, Mg, Co and Ni): 42 of 42 pairs go the right way. This met our marks. The order within either group wasn't tested.", "Which way HfO2's phases move with more Y, Sr, Ba, Mg or Ce, against experiment: 5 of 6 go the right way. This met our marks. The wrong one is Mg's.", "Other dopants weren't checked, nor the effects of vacancies or strain.", "VASP's r²SCAN+rVV10 differs by 6% on 23 energies (of 36 meV per formula unit on average).", "In undoped crystals, on 33 energies (of 47 meV per formula unit on average), the differences from the RPA are 6% for r²SCAN+rVV10, 33% for r²SCAN, 13% for PBEsol, 35% for LDA and 50% for HSE06.", "A doped cell's stress-free phases are searched twice, the second time harder. So a lower form may remain.", "Another quasi-random arrangement of the dopants changed 84 energies between phases by 24% on average, and 28 meV per formula unit at most."], "doubts": ["Some of these results are doubtful; see the notes after them."], "energy_over_the_polar_phase_meV_per_formula_unit": {"monoclinic (P2₁/c)": {"r²SCAN+rVV10": 7.0, "r²SCAN": -8.5, "PBEsol": -6.7, "LDA": 13.1, "HSE06": -20.0, "methods_agree_on_the_sign": "no"}, "antipolar orthorhombic (Pbca)": {"r²SCAN+rVV10": 0.6, "r²SCAN": 3.4, "PBEsol": 3.1, "HSE06": 6.5, "methods_agree_on_the_sign": "too close to tell among these, but there is no value in LDA"}, "tetragonal (P4₂/nmc)": {"r²SCAN+rVV10": -31.3, "r²SCAN": -25.3, "PBEsol": -30.8, "LDA": -44.8, "HSE06": -24.3, "methods_agree_on_the_sign": "yes"}}, "lowest_of_these": {"r²SCAN+rVV10": "tetragonal", "r²SCAN": "tetragonal", "PBEsol": "tetragonal", "LDA": "tetragonal", "HSE06": "tetragonal"}, "r²SCAN+rVV10_over_the_polar_phase_in_two_other_quasi_random_arrangements_searched_once_meV_per_formula_unit": [{"monoclinic": 9.4, "antipolar": -22.8, "tetragonal": -68.1}, {"monoclinic": -10.2, "antipolar": -14.5, "tetragonal": -39.8}], "changes": {"from": "ZrO2, stress-free", "the monoclinic (P2₁/c) phase's energy over the polar phase's, in meV per formula unit": {"r²SCAN+rVV10": 41.2, "r²SCAN": 41.9, "PBEsol": 46.0, "LDA": 52.6, "HSE06": 42.7, "methods_agree_on_the_sign": "yes"}, "the antipolar orthorhombic (Pbca) phase's energy over the polar phase's, in meV per formula unit": {"r²SCAN+rVV10": 14.4, "r²SCAN": 13.4, "PBEsol": 14.3, "HSE06": 13.9, "methods_agree_on_the_sign": "yes among these, but there is no value in LDA"}, "the tetragonal (P4₂/nmc) phase's energy over the polar phase's, in meV per formula unit": {"r²SCAN+rVV10": -58.1, "r²SCAN": -55.7, "PBEsol": -56.8, "LDA": -54.9, "HSE06": -56.0, "methods_agree_on_the_sign": "yes"}, "the polar phase's gap, in eV": {"r²SCAN+rVV10": -0.35, "r²SCAN": -0.31, "PBEsol": -0.3, "LDA": -0.36, "HSE06": -0.36, "methods_agree_on_the_sign": "yes"}, "the polar phase's last filled and first empty levels, in eV": {"HSE06": [0.07, -0.28]}}, "phases": {"polar orthorhombic (Pca2₁)": {"search": "PET-MAD relaxed 275 starts, of which 188 kept this phase, and r²SCAN+rVV10 refined 18.", "r²SCAN+rVV10": {"a_b_c_A": [5.275, 5.14, 5.195], "volume_per_cation_site_A3": 35.21, "by_element": {"La": {"coordination": 7.3, "bond_A": 2.429, "bader_charge_e": 2.15}, "Zr": {"coordination": 6.5, "bond_A": 2.145, "bader_charge_e": 2.68}, "O": {"coordination": 3.3, "bond_A": 2.161, "bader_charge_e": -1.35}}, "mean_anion_shifts_from_fluorite_A": {"tetragonal_along_a": 0.26, "polar_along_c": 0.179, "antipolar_along_c": 0.167}, "rms_shift_from_the_pure_phase_A": 0.31}, "r²SCAN": {"a_b_c_A": [5.296, 5.15, 5.208]}, "PBEsol": {"a_b_c_A": [5.257, 5.127, 5.18]}, "LDA": {"a_b_c_A": [5.204, 5.094, 5.141]}, "gap_eV": {"r²SCAN+rVV10": 4.05, "r²SCAN": 4.09, "PBEsol": 3.57, "LDA": 3.54, "HSE06": 5.16}, "lowest_sites_found": [{"what": "anion vacancy", "bonded_sites": ["Zr", "Zr", "Zr"], "nearest_dopant_A": 3.5, "nearest_vacancy_A": 4.8}, {"what": "anion vacancy", "bonded_sites": ["Zr", "Zr", "Zr"], "nearest_dopant_A": 3.7, "nearest_vacancy_A": 4.8}]}, "monoclinic (P2₁/c)": {"search": "PET-MAD relaxed 203 starts, of which 157 kept this phase, and r²SCAN+rVV10 refined 18.", "r²SCAN+rVV10": {"a_b_c_A": [5.355, 5.21, 5.273], "angles_deg": [90.0, 90.0, 98.3], "volume_per_cation_site_A3": 36.39, "by_element": {"La": {"coordination": 6.6, "bond_A": 2.399, "bader_charge_e": 2.15}, "Zr": {"coordination": 6.5, "bond_A": 2.139, "bader_charge_e": 2.67}, "O": {"coordination": 3.3, "bond_A": 2.153, "bader_charge_e": -1.34}}}, "r²SCAN": {"a_b_c_A": [5.385, 5.23, 5.277], "angles_deg": [90.0, 90.0, 98.5]}, "PBEsol": {"a_b_c_A": [5.349, 5.207, 5.257], "angles_deg": [90.0, 90.0, 98.7]}, "LDA": {"a_b_c_A": [5.294, 5.166, 5.222], "angles_deg": [90.0, 90.0, 98.6]}, "gap_eV": {"r²SCAN+rVV10": 4.03, "r²SCAN": 4.06, "PBEsol": 3.56, "LDA": 3.53, "HSE06": 5.11}, "last_filled_and_first_empty_levels'_shifts_from_the_polar_phase_eV": {"HSE06": [-0.11, -0.16]}, "lowest_sites_found": [{"what": "anion vacancy", "bonded_sites": ["La", "Zr", "Zr"], "nearest_dopant_A": 2.1, "nearest_vacancy_A": 5.6}, {"what": "anion vacancy", "bonded_sites": ["Zr", "Zr", "Zr"], "nearest_dopant_A": 3.6, "nearest_vacancy_A": 5.6}]}, "antipolar orthorhombic (Pbca)": {"search": "PET-MAD relaxed 171 starts, of which 169 kept this phase, and r²SCAN+rVV10 refined 17.", "r²SCAN+rVV10": {"a_b_c_A": [5.257, 5.135, 5.19], "volume_per_cation_site_A3": 35.03, "by_element": {"La": {"coordination": 7.1, "bond_A": 2.427, "bader_charge_e": 2.15}, "Zr": {"coordination": 6.6, "bond_A": 2.147, "bader_charge_e": 2.68}, "O": {"coordination": 3.3, "bond_A": 2.162, "bader_charge_e": -1.35}}}, "r²SCAN": {"a_b_c_A": [5.272, 5.147, 5.203]}, "PBEsol": {"a_b_c_A": [5.235, 5.125, 5.177]}, "gap_eV": {"r²SCAN+rVV10": 4.04, "r²SCAN": 4.06, "PBEsol": 3.59, "HSE06": 5.16}, "last_filled_and_first_empty_levels'_shifts_from_the_polar_phase_eV": {"HSE06": [-0.01, -0.02]}, "lowest_sites_found": [{"what": "anion vacancy", "bonded_sites": ["Zr", "Zr", "Zr"], "nearest_dopant_A": 4.3, "nearest_vacancy_A": 2.9}, {"what": "anion vacancy", "bonded_sites": ["Zr", "Zr", "Zr", "Zr"], "nearest_dopant_A": 4.5, "nearest_vacancy_A": 2.9}]}, "tetragonal (P4₂/nmc)": {"search": "PET-MAD relaxed 187 starts, of which 175 kept this phase, and r²SCAN+rVV10 refined 16.", "r²SCAN+rVV10": {"a_b_c_A": [5.216, 5.161, 5.157], "volume_per_cation_site_A3": 34.7, "by_element": {"La": {"coordination": 7.6, "bond_A": 2.436, "bader_charge_e": 2.15}, "Zr": {"coordination": 6.7, "bond_A": 2.158, "bader_charge_e": 2.69}, "O": {"coordination": 3.4, "bond_A": 2.176, "bader_charge_e": -1.35}}, "rms_shift_from_the_pure_phase_A": 0.27, "share_of_Hf_and_Zr_with_eight_bonds_of_those_that_vacancies_allow": 0.81}, "r²SCAN": {"a_b_c_A": [5.241, 5.173, 5.169]}, "PBEsol": {"a_b_c_A": [5.192, 5.147, 5.143]}, "LDA": {"a_b_c_A": [5.139, 5.108, 5.103]}, "gap_eV": {"r²SCAN+rVV10": 4.31, "r²SCAN": 4.31, "PBEsol": 3.83, "LDA": 3.84, "HSE06": 5.45}, "last_filled_and_first_empty_levels'_shifts_from_the_polar_phase_eV": {"HSE06": [-0.15, 0.14]}, "lowest_sites_found": [{"what": "anion vacancy", "bonded_sites": ["Zr", "Zr", "Zr", "Zr"], "nearest_dopant_A": 4.1, "nearest_vacancy_A": 6.1}, {"what": "anion vacancy", "bonded_sites": ["Zr", "Zr", "Zr", "Zr"], "nearest_dopant_A": 4.1, "nearest_vacancy_A": 6.1}]}, "non-polar orthorhombic (Pbcn)": {"search": "PET-MAD relaxed 387 starts, of which 0 kept this phase, and r²SCAN+rVV10 refined 2.", "not_found": "In r²SCAN+rVV10 it relaxed to a structure nearer to the tetragonal phase. It ended 0.25 Å rms from the pure tetragonal phase, with 3 atoms over 0.7 Å from its sites, and 16% of the way to the polar phase. That end lies at -22.7 meV per formula unit from the polar phase."}}, "r²SCAN+rVV10_structure_of_the_polar_phase": {"cell_A": [[10.549, 0.0, 0.0], [0.0, 10.28, 0.0], [0.0, 0.0, 10.39]], "fractional_positions": {"La": "0.0003 0.9914 0.0000; 0.2479 0.5077 0.2651; 0.4973 0.5004 0.5085; 0.4996 0.7585 0.7509", "Zr": "0.0170 0.0083 0.4883; 0.9870 0.2424 0.2468; 0.9871 0.2419 0.7528; 0.0155 0.5042 0.0071; 0.0060 0.5058 0.5129; 0.9829 0.7372 0.2549; 0.0055 0.7374 0.7584; 0.2358 0.0059 0.2459; 0.2336 0.0069 0.7430; 0.2626 0.2375 0.9937; 0.2649 0.2379 0.4978; 0.2375 0.5037 0.7534; 0.2679 0.7351 0.0029; 0.2403 0.7526 0.5196; 0.5095 0.0102 0.9917; 0.5290 0.0254 0.5027; 0.4804 0.2371 0.2363; 0.4880 0.2461 0.7505; 0.5139 0.5012 0.9992; 0.4999 0.7513 0.2396; 0.7326 0.0098 0.2391; 0.7431 0.0149 0.7593; 0.7640 0.2518 0.0058; 0.7725 0.2449 0.4930; 0.7356 0.5059 0.2496; 0.7448 0.5078 0.7528; 0.7556 0.7378 0.9932; 0.7425 0.7413 0.4850", "O": "0.1368 0.1419 0.1243; 0.1206 0.1489 0.3724; 0.1372 0.1329 0.6194; 0.1194 0.1395 0.8626; 0.0681 0.4017 0.1714; 0.1752 0.4100 0.4588; 0.0682 0.4060 0.6878; 0.1812 0.4010 0.9275; 0.1272 0.6553 0.1260; 0.0978 0.6487 0.3930; 0.1301 0.6320 0.6350; 0.1165 0.6297 0.8817; 0.0724 0.9016 0.1957; 0.1794 0.9116 0.4169; 0.0832 0.8830 0.6399; 0.1614 0.8714 0.8796; 0.3841 0.1011 0.1178; 0.3775 0.0835 0.3720; 0.3954 0.1259 0.6167; 0.3618 0.1063 0.8640; 0.3316 0.3347 0.1512; 0.4053 0.3327 0.3922; 0.3305 0.3525 0.6636; 0.4330 0.3385 0.9192; 0.4005 0.6184 0.1247; 0.3700 0.6891 0.3868; 0.3592 0.6218 0.6369; 0.3638 0.6002 0.8879; 0.3272 0.8483 0.1735; 0.3505 0.8864 0.6250; 0.4037 0.8597 0.9278; 0.6320 0.1408 0.1202; 0.6228 0.1389 0.3716; 0.6380 0.1474 0.6221; 0.6143 0.1353 0.8686; 0.5723 0.4030 0.1697; 0.6836 0.3925 0.4121; 0.5830 0.4046 0.6965; 0.6846 0.4064 0.9275; 0.6404 0.6425 0.1242; 0.6174 0.6394 0.3654; 0.6517 0.6324 0.6227; 0.6237 0.6294 0.8825; 0.5826 0.9016 0.1419; 0.6233 0.8836 0.3789; 0.6531 0.8955 0.6205; 0.6537 0.8926 0.8963; 0.8738 0.1183 0.1338; 0.8662 0.1055 0.3750; 0.8912 0.0972 0.6296; 0.8556 0.1302 0.8746; 0.8248 0.3504 0.1700; 0.9355 0.3423 0.4198; 0.8306 0.3545 0.6581; 0.9297 0.3506 0.9195; 0.8828 0.6107 0.1294; 0.8576 0.6048 0.3800; 0.8869 0.6377 0.6306; 0.8726 0.6160 0.8832; 0.8308 0.8578 0.1397; 0.8991 0.8540 0.4195; 0.8799 0.8697 0.8321"}}, "notes_on_the_results": {"doubts": ["The cell that is listed as the polar phase is strongly distorted, and lies 39% of the way to the tetragonal phase. The other energies count from it.", "In LDA, the antipolar phase distorted past our own limits for counting it as that phase. It ended 0.38 Å rms from the pure antipolar phase, with 6 atoms over 0.7 Å from its sites, and 36% of the way to the cubic phase."]}, "run_times": ["one phase's search with PET-MAD, and its r²SCAN+rVV10 relaxations in our DFT code, 15 runs (94 atoms): 1,228 to 4,297 s each on 4 vCPUs (AMD EPYC).", "one phase's search with PET-MAD, and its r²SCAN+rVV10 relaxations in our DFT code, 5 runs (94 atoms): 2,036 to 3,529 s each on 8 vCPUs (AMD EPYC).", "tighter r²SCAN+rVV10 relaxations of the phases in our DFT code, 12 runs (94 atoms): 53 to 146 s each on 8 vCPUs (AMD EPYC).", "r²SCAN+rVV10 single points in our DFT code, with a search for lower electronic states and Bader charges (94 atoms): 340 s on 16 vCPUs (AMD EPYC).", "the phases, bands and saddle relaxed again in r²SCAN, in our DFT code, with steps from PET-MAD (94 atoms): 201 s on 8 vCPUs (AMD EPYC).", "tighter r²SCAN relaxations of the phases in our DFT code (94 atoms): 341 s on 8 vCPUs (AMD EPYC).", "r²SCAN single points in our DFT code, with a search for lower electronic states (94 atoms): 115 s on 16 vCPUs (AMD EPYC).", "the phases, bands and saddle relaxed again in PBEsol, in our DFT code, with steps from PET-MAD (94 atoms): 175 s on 8 vCPUs (AMD EPYC).", "tighter PBEsol relaxations of the phases in our DFT code (94 atoms): 291 s on 8 vCPUs (AMD EPYC).", "PBEsol single points in our DFT code, with a search for lower electronic states (94 atoms): 38 s on 16 vCPUs (AMD EPYC).", "the phases, bands and saddle relaxed again in LDA, in our DFT code, with steps from PET-MAD (94 atoms): 141 s on 8 vCPUs (AMD EPYC).", "tighter LDA relaxations of the phases in our DFT code (94 atoms): 133 s on 8 vCPUs (AMD EPYC).", "LDA single points in our DFT code, with a search for lower electronic states (94 atoms): 22 s on 16 vCPUs (AMD EPYC).", "HSE06 single points in our DFT code, with a search for lower electronic states (94 atoms): 50 s on one H200.", "r²SCAN+rVV10 single points in our DFT code, with a search for lower electronic states, 2 runs (94 atoms): 120 to 132 s each on 8 vCPUs (AMD EPYC)."]}